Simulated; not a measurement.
{"formula": "BaCaAs2", "space_group": "P-6m2", "property": "band gap", "method": {"name": "HSE06, without phonons or spin–orbit coupling, but for the values that name the coupling", "program": "dft"}, "notes": ["In our tests on 16 gaps under 4 eV, HSE06 with the coupling was 0.2 eV narrower than measured on average, and it can be 1 eV narrower in an ionic crystal."], "values": {"band_gap_eV": 0.53, "gap_type": "indirect", "valence_top_at": "Γ", "conduction_bottom_at": "A", "least_direct_gap_eV": 1.11, "least_direct_gap_at": "A", "band_gap_with_spin_orbit_eV": 0.46}, "structure": {"cell": {"a": 4.751, "c": 6.362}, "sites": [["Ba", "1a", 0, 0, 0], ["Ca", "1d", "1/3", "2/3", 0.5], ["As", "2i", "2/3", "1/3", 0.3019]], "relaxed_in": "r²SCAN+rVV10", "starting_structure": "a calculated one from the Open Quantum Materials Database"}, "ground_state": {"method": "r²SCAN+rVV10", "program": "dft", "energy_above_hull_meV_per_atom": 2, "band_gap_eV": 0.19, "magnetic_order": "none"}, "notes_on_the_results": {"notes": ["The gap with spin–orbit coupling is HSE06's, less the 0.07 eV that the coupling takes from the gap in r²SCAN on this structure."], "on_the_method": {"known_error": "In our tests on 27 semiconductors to which it gave under 1 eV, HSE06 missed the measured gap by 0.2 eV on average."}}, "run_times": {"this_property": ["HSE06 single point with band energies (4 atoms, 180 k-points, bands at 2 k-points): 14 s on 16 vCPUs (AMD EPYC).", "r²SCAN single point, 2 runs (4 atoms): 5 s (100 k-points) and 7 s (384 k-points) on 4 vCPUs (AMD EPYC).", "r²SCAN single point with band energies, 2 runs (4 atoms, 245 k-points): 9 s (bands at 12 k-points) and 21 s (bands at 104 k-points) on 4 vCPUs (AMD EPYC).", "r²SCAN+SOC single point with band energies (4 atoms, 180 k-points, with a search for the band edges over many further k-points): 14 s on 16 vCPUs (AMD EPYC).", "Together these used 10 vCPU-minutes.", "Of these, the runs added for a study of the band edges with spin–orbit coupling (methods run: r²SCAN, r²SCAN+SOC) used 6.5 vCPU-minutes.", "A calculation may also rest on runs that weren't added for it."]}}